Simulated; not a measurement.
{"formula": "InAlN2", "space_group": "Pmc2_1", "property": "spin–orbit splittings at the band edges", "method": {"name": "r²SCAN with spin–orbit coupling", "program": "dft", "known_error": "In our tests on 11 semiconductors with no atom heavier than tellurium, r²SCAN's split-off energies were typically 5% under the measured ones (in Carrier and Wei, arXiv:cond-mat/0403409), while its gaps are usually too narrow, and its spin splittings have had only one test against measurement (Sakano et al., arXiv:1205.3005)."}, "notes": ["The bands, and so the gap, were made self-consistent with spin–orbit coupling, with no atom moved.", "The remaining notes are on the crystal's structure and ground state.", "The gap in r²SCAN is typically 20 to 30% too narrow, by our tests."], "structure": {"cell": {"a": 3.294, "b": 5.771, "c": 5.372}, "sites": [["In", "2a", 0, 0.176, 0], ["Al", "2b", 0.5, 0.3394, 0.4984], ["N", "2a", 0, 0.1893, 0.5937], ["N", "2b", 0.5, 0.3659, 0.1484]], "relaxed_in": "r²SCAN", "starting_structure": "an ordered model of a disordered alloy, made by putting other elements into a structure from the Materials Project or the Crystallography Open Database and relaxing it with the learned potential PET-OMat"}, "values": {"r²SCAN_gap_without_the_coupling_eV": 1.78, "r²SCAN_gap_with_the_coupling_eV": 1.78, "valence_top_at": "Γ", "conduction_bottom_at": "Γ", "valence_spin_splitting_meV": 0, "valence_spin_splitting_coefficient_α_eV_Å": "under 0.05", "conduction_spin_splitting_meV": 0, "conduction_spin_splitting_coefficient_α_eV_Å": "under 0.05"}, "measured": ["Measured on Al0.5In0.5N (alloy, wurtzite, P63mc): optical gap 2.56 eV (film, sputtered on sapphire, degenerate n-type 10^20-10^21 cm-3, Burstein-Moss shifted)."], "ground_state": {"method": "r²SCAN", "program": "dft", "energy_above_hull_meV_per_atom": 39, "magnetic_order": "none"}, "notes_on_the_results": {"notes": ["Without the coupling, neither edge is a threefold level that lies clear of the other bands, so no split-off energy is given.", "Spins at the valence edge: the band's two branches lie within 1 meV of each other. Near Γ they have no splitting that is linear in k, or one with a coefficient under 0.05 eV Å.", "Spins at the conduction edge: the band's two branches lie within 1 meV of each other. Near Γ they have no splitting that is linear in k, or one with a coefficient under 0.05 eV Å.", "The remaining notes are on the crystal's structure and ground state.", "Another structure of this formula, one from the Materials Project in space group Pna2_1, lies 26 meV per atom below the crystal."]}, "run_times": {"this_property": ["r²SCAN+SOC single point with band energies (8 atoms, 90 k-points, with a search for the band edges over many further k-points): 10 s on 16 vCPUs (AMD EPYC)."]}}